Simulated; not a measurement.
{"formula": "CdAlBiTe", "space_group": "R3m", "property": "a calculation that gave no result", "of": {"calculation": "a switching path"}, "method": {"name": "a switching path, for the crystal as relaxed in r²SCAN+rVV10", "program": "The DFT code for the ground state"}, "notes": ["The remaining notes are on the crystal's structure and ground state.", "Without spin–orbit coupling, the gap in r²SCAN+rVV10 of a compound of Pb, Bi or Po can be far wider than the real one, as it is in PbTe and Bi₂Te₃.", "With spin–orbit coupling a gap in r²SCAN+rVV10 is usually too narrow, so it needn't be nearer the real one than the gap without."], "structure": {"cell": {"a": 4.523, "c": 22.387}, "sites": [["Cd", "3a", 0, 0, 0], ["Al", "3a", 0, 0, 0.4989], ["Bi", "3a", 0, 0, 0.1271], ["Te", "3a", 0, 0, 0.6175]], "relaxed_in": "r²SCAN+rVV10", "starting_structure": "a calculated one, made by putting other elements into a structure from the Materials Project or the Crystallography Open Database and relaxing it with the learned potential PET-OMat"}, "ground_state": {"method": "r²SCAN+rVV10", "program": "dft", "energy_above_hull_meV_per_atom": 12, "magnetic_order": "none"}, "notes_on_the_results": {"notes": ["The polarisation would be the change from a reference, a non-polar structure halfway to the reversed crystal, and each one that DFT was given couldn't be relaxed, or changed too far as it relaxed. The search found only far references, which take a large shear, or a shift of over 1.2 Å for some atom or 0.56 Å as a root mean square. A real crystal may well not switch by so long a route."]}, "run_times": {"this_calculation": ["r²SCAN+rVV10 relaxation (4 atoms, 160 k-points, 14 steps): 26 s on 4 vCPUs (AMD EPYC).", "r²SCAN+rVV10 relaxation, 2 runs (4 atoms): 12 s (405 k-points, 5 steps) and 29 s (1,936 k-points, 4 steps) on 16 vCPUs (AMD EPYC).", "Together these used 13 vCPU-minutes."]}}